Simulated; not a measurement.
{"formula": "Ag2HgGeF8", "space_group": "P2/m", "property": "orbital make-up of the electronic states", "method": {"name": "r²SCAN, with Löwdin's projections of the states", "program": "our DFT code", "known_error": "In our tests on 61 crystals, our DFT code and VASP agreed within 0.05 eV on a centre and 1 point on a share nine times in ten, but another choice of orbitals often changes a share by 10 to 60% of itself, and typically moves a centre by 0.1 eV, or by 0.3 for an early metal's d and 0.7 for a metal's p."}, "notes": ["Our DFT code projects the states on free atoms' orbitals, made orthogonal by Löwdin's method, and our own script averages over energy, so counts and shares are approximate.", "A shell's centre is the mean energy of the middle 80% of its filled states, over all its element's atoms, and its marks are the means around their 10% and 90% points. Its count includes its share of the bonds, so a formally empty shell has one too.", "What a shell has below the lowest energy that is counted, as in the 2s bands of N, O and F, is left out, so its count can be short.", "Energies are from the valence-band top, and states are counted down to −12 eV, or −17 for Hg 5d and Ge 4s. A shell may have gaps between its marks, so its centre is a mean and needn't be a level. Weight in a distant band can pull a mark far out, and the centre too.", "The shares of the highest filled and the lowest empty state are means over any states that are degenerate with them. Those within 0.3 eV can differ, since a flatter band nearby can outweigh that state.", "These states are calculated without spin–orbit coupling, which would split Hg 5d.", "The remaining notes are on the crystal's structure and ground state.", "r²SCAN puts Cu's and Ag's filled d levels too high, so such a compound's gap is typically 1 to 2 eV too narrow, and can close."], "caution": "Some of these results are doubtful; see the notes after them.", "values": {"filled_shells": {"Ag 4d": {"electrons_per_atom": 9.9, "centre_eV": -0.71, "lower_mark_eV": -2.1, "upper_mark_eV": -0.2}, "Hg 5d": {"electrons_per_atom": 9.8, "centre_eV": -5.64, "lower_mark_eV": -7.0, "upper_mark_eV": -3.0}, "Ge 4s": {"electrons_per_atom": 0.5, "centre_eV": -9.09, "lower_mark_eV": -9.1, "upper_mark_eV": -8.3}, "Ge 4p": {"electrons_per_atom": 0.7, "centre_eV": -6.31, "lower_mark_eV": -6.6, "upper_mark_eV": -4.4}, "F 2p": {"electrons_per_atom": 5.6, "centre_eV": -4.26, "lower_mark_eV": -6.6, "upper_mark_eV": -2.8}}, "shares_within_0.3_eV_of_the_valence_band_top_percent": {"Ag 4d": 83, "F 2p": 15, "the rest": 1}, "shares_within_0.3_eV_of_the_conduction_band_bottom_percent": {"F 2p": 12, "Hg 5d": 5, "Ge 4s": 3, "Ag 4d": 1, "the rest": 78}, "shares_of_the_highest_filled_state_percent": {"Ag 4d": 80, "F 2p": 19, "Hg 5d": 1}, "shares_of_the_lowest_empty_state_percent": {"F 2p": 10, "Hg 5d": 5, "Ge 4s": 3, "Ag 4d": 1, "the rest": 80}}, "structure": {"cell": {"a": 4.99, "b": 7.224, "c": 5.108, "beta": 92.44}, "sites": [["Ag", "2i", 0, 0.2663, 0], ["Hg", "1g", 0.5, 0, 0.5], ["Ge", "1h", 0.5, 0.5, 0.5], ["F", "2m", 0.1872, 0, 0.234], ["F", "2n", 0.1982, 0.5, 0.2952], ["F", "4o", 0.3641, 0.3197, 0.7026]], "relaxed_in": "r²SCAN", "starting_structure": "a calculated one from the Alexandria database"}, "ground_state": {"method": "r²SCAN", "program": "our DFT code", "energy_above_hull_meV_per_atom": 25, "magnetic_order": "none"}, "notes_on_the_results": {"notes": ["The rest of the states lies in shells that aren't named, such as most elements' outer s, or in no orbital, as between the atoms. At the conduction-band bottom it is so large that the named shells are a poor description. Most metals' empty p shells aren't projected on, so their neighbours' counts and shares take in part of that weight."]}, "run_times": {"this_property": ["Our DFT code, r²SCAN single point with density of states (12 atoms, 100 k-points, 968-point k-mesh for the density of states): 22 s on 16 vCPUs (Intel Xeon)."]}}